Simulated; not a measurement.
{"formula": "C7H10O6", "space_group": "P2_1", "property": "refractive index and optical absorption", "method": {"name": "r²SCAN+rVV10 by independent particles, moved to HSE06's gap, without excitons, local fields, phonons or spin–orbit coupling", "program": "dft", "known_error": "In our tests on three crystals of molecules or rare-gas atoms the refractive index was 6 to 9% too high, partly because their relaxed cells are denser than the measured ones."}, "notes": ["Local fields, which are strong in a molecule or a molecular ion, would lower the index most along its bonds, and can halve the birefringence, though they hardly changed a carbonate's.", "The onsets rest on HSE06's gap, which is too narrow in such crystals, and leave out excitons, which lower a real edge and so take back much of that error, or reverse it. In our two tests, that gap lay 0.3 and 0.4 eV above the measured edge of absorption.", "Coordinates of k are in the reciprocal axes of the conventional cell.", "The remaining notes are on the crystal's structure and ground state.", "In a crystal of molecules, the gap in r²SCAN+rVV10 was typically 35 to 45% narrower than by G₀W₀ in our tests."], "caution": "The crystal's structure or ground state is in some doubt; see the notes after the results.", "values": {"refractive_index_at_long_wavelengths": 1.59, "electronic_permittivity": 2.53, "refractive_index_at_589_nm": 1.6, "refractive_index_at_589_nm_by_polarisation": {"perpendicular to the ab plane": 1.55, "along b": 1.6, "along a": 1.66}, "birefringence_at_long_wavelengths": 0.097, "birefringence_at_589_nm": 0.103, "abbe_number": 69, "onset_of_direct_absorption_at_1_per_μm_eV": 6.5, "onset_above_band_gap_eV": 0.21, "onset_of_direct_absorption_at_10_per_μm_eV": 7.37, "direct_absorption_at_589_nm_per_μm": 0, "efficiency_of_an_ideal_solar_cell_0.5_μm_thick_by_direct_absorption_percent": 0.0}, "structure": {"cell": {"a": 6.515, "b": 5.232, "c": 11.055, "beta": 85.73}, "sites": [["C", "2a", -0.0215, 0, 0.2761], ["C", "2a", 0.1059, 0.3627, 0.8285], ["C", "2a", 0.1364, 0.824, 0.5865], ["C", "2a", 0.233, 0.5224, 0.911], ["C", "2a", 0.3194, 0.9264, 0.5132], ["C", "2a", 0.4385, 0.2097, 0.8028], ["C", "2a", 0.4549, 0.4725, 0.8591], ["H", "2a", 0.0202, 0.7688, 0.1189], ["H", "2a", 0.0503, 0.8632, 0.3343], ["H", "2a", 0.0919, 0.1417, 0.2424], ["H", "2a", 0.1907, 0.7239, 0.9096], ["H", "2a", 0.2789, 0.5214, 0.0857], ["H", "2a", 0.2856, 0.118, 0.4823], ["H", "2a", 0.3497, 0.8013, 0.4347], ["H", "2a", 0.3292, 0.1361, 0.0528], ["H", "2a", 0.4549, 0.9238, 0.5653], ["H", "2a", 0.4924, 0.6081, 0.7849], ["O", "2a", 0.0377, 0.404, 0.4137], ["O", "2a", 0.1885, 0.6239, 0.6553], ["O", "2a", 0.1998, 0.421, 1.0305], ["O", "2a", 0.2441, 0.1565, 0.7827], ["O", "2a", 0.3948, 0.9673, 0.0568], ["O", "2a", 0.4222, 0.5603, 0.221]], "relaxed_in": "r²SCAN+rVV10", "starting_structure": "a measured one from the Crystallography Open Database"}, "ground_state": {"method": "r²SCAN+rVV10", "program": "dft", "energy_above_hull_meV_per_atom": 199, "magnetic_order": "none"}, "notes_on_the_results": {"notes": ["Every transition is moved up by 1.40 eV, which makes the least direct gap 6.37 eV, as in HSE06. The band gap in HSE06 is 6.29 eV, and without phonons nothing is absorbed between the two.", "The transition across r²SCAN+rVV10's least direct gap, at a point near k = (0, 0.45, 0.46), is forbidden or nearly so: its Kane energy 2|p|²/m is under 0.01 eV. The first transition at that point whose mean Kane energy is 1 eV or more lies 1.49 eV higher.", "The polarisations' onsets lie close together: their spread, from where one reaches 1 per μm to where all do, is 0.06 eV.", "Up to 13 eV, the mean ε₂, smoothed by 0.1 eV, has peaks of 0.24 at 6.6 eV, 1.8 at 8.3 eV and 2.0 at 10.0 eV.", "The remaining notes are on the crystal's structure and ground state.", "The crystal's relaxation moved far from the starting structure.", "Its volume ends 10% smaller and its cell's c ends 16% shorter than in the measured structure from which it began. The calculation leaves out thermal and zero-point expansion."]}, "run_times": {"this_property": ["HSE06 single point with band energies (46 atoms, 18 k-points, bands at 7 k-points): 25 s on 16 vCPUs (AMD EPYC).", "r²SCAN+rVV10 single point with independent-particle optics (46 atoms, 48 k-points, 24-point k-mesh for the optics, 174 bands, k·p interpolation between the k-points): 29 s on 16 vCPUs (AMD EPYC).", "r²SCAN+rVV10 single point with independent-particle optics (46 atoms, 48 k-points, 1 k-point for the optics, 70 empty bands): 34 s on 16 vCPUs (AMD EPYC).", "Together these used 23 vCPU-minutes."]}}